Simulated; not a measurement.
{"formula": "La5IrSe4", "space_group": "I4/mmm", "property": "electric field gradients and quadrupole couplings", "method": {"name": "r²SCAN+rVV10", "program": "dft", "known_error": "These runs use's own PAW data, which differ from the ground state's."}, "notes": ["The gradients are for atoms at rest. Vzz is the tensor's principal value of largest size. A coupling is the size of eQVzz/h, for the isotope's tabulated quadrupole moment Q (Stone, IAEA, INDC(NDS)-0833, 2021). A site's number counts its element's sites in the structure's order.", "Spin–orbit coupling is left out, which can move the gradients at and beside Ir. In our tests it moved some heavy elements' by next to nothing, and Bi's in Bi₂Se₃ by over half."], "values": {"sites": {"La1": {"Vzz_1e21_V_per_m2": 5.95, "asymmetry": 0.0, "isotope": "139La", "quadrupole_coupling_size_MHz": 29.6, "highest_NQR_line_MHz": 6.35}, "La2": {"Vzz_1e21_V_per_m2": -0.3, "asymmetry": 0.0, "isotope": "139La", "quadrupole_coupling_size_MHz": 1.52, "highest_NQR_line_MHz": 0.325}, "La3": {"Vzz_1e21_V_per_m2": 4.22, "asymmetry": 0.0, "isotope": "139La", "quadrupole_coupling_size_MHz": 21.0, "highest_NQR_line_MHz": 4.51}, "Ir": {"Vzz_1e21_V_per_m2": 42.6, "asymmetry": 0.0, "Vzz_axis": "along c (towards a neighbouring La)", "isotope": "191Ir", "quadrupole_coupling_size_MHz": 840, "highest_NQR_line_MHz": 420}, "Se1": {"Vzz_1e21_V_per_m2": -2.64, "asymmetry": 0.0}, "Se2": {"Vzz_1e21_V_per_m2": 0.49, "asymmetry": 0.0}}}, "structure": {"cell": {"a": 4.306, "c": 30.12}, "sites": [["La", "2a", 0, 0, 0], ["La", "4e", 0, 0, 0.2034], ["La", "4e", 0, 0, 0.4086], ["Ir", "2b", 0, 0, 0.5], ["Se", "4e", 0, 0, 0.102], ["Se", "4e", 0, 0, 0.3051]], "relaxed_in": "r²SCAN+rVV10", "starting_structure": "a calculated one from the Alexandria database"}, "ground_state": {"method": "r²SCAN+rVV10", "program": "dft", "energy_above_hull_meV_per_atom": 23, "magnetic_order": "none"}, "notes_on_the_results": {"notes": ["By Löwdin's projections in the DFT code, Ir's d orbitals hold 8.13 electrons, and dxy + dx²−y² − (dxz + dyz)/2 − dz² is +0.16, with z along the axis of Vzz. These counts move charge from anions to cations, so they compare only between sites with like neighbours, and to about 0.03 electron. A positive imbalance makes Vzz more positive, but uneven p orbitals, which aren't counted, often outweigh it.", "The gradient at Ir is less sure than the known error says.", "At La1, La2, La3, Se1 and Se2, a coarser mesh of k-points may change the gradient by up to a quarter, or by 0.04 × 10²¹ V/m² where it is small."]}, "run_times": {"this_property": ["r²SCAN+rVV10 single point with electric field gradients (10 atoms, 1,600 k-points): 2.2 min on 4 vCPUs (Intel Xeon).", "r²SCAN+rVV10 single point with electric field gradients on a coarser k-mesh as a check (10 atoms, 675 k-points): 84 s on 4 vCPUs (Intel Xeon).", "r²SCAN+rVV10 single point (10 atoms, 324 k-points): 30 s on 4 vCPUs (AMD EPYC).", "Together these used 16 vCPU-minutes."]}}